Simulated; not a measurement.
{"what": "Modifying a surface, as before an etch: added HF, on a rearranged form of α-cristobalite SiO₂(101) with NH₂", "coverage": "6 HF molecules in the cell, which is 3.7 per nm², or 3/2 for each (1×1) cell of the unreconstructed face", "series": "The coverage changes, through 1, 2, 4, 6 and 8 in the cell.", "method": "Plane-wave PAW DFT in our DFT code, with a smooth cutoff centred on 570 eV, a Γ-centred 2×2 mesh, a dipole correction, and Gaussian smearing of 0.02 eV, extrapolated to zero. Slabs and gases were relaxed in r²SCAN+rVV10. RPBE, rev-vdW-DF2 and HSE06 are single points on the r²SCAN+rVV10 structures and lattice, and of those only rev-vdW-DF2 has dispersion. The cell keeps the untreated lattice, so a modified layer can be strained. Energies have no zero-point, thermal or spin–orbit terms, and none is a barrier. Each slab's energy had a search for lower electronic states, spin-polarised ones included (a lighter one in HSE06). Each gas is the lowest of a few shapes, in each functional's own lowest spin, which needn't be the measured ground state.", "starting_surface": "H₂₄N₈O₅₆Si₃₂, over 163.2 Å². The slab was cut from the bulk crystal, with two sheets of tetrahedra. Its lowest layers are held at the bulk's places, and their cut bonds are capped with H. Its top was annealed with the learned potential PET-MAD-S 1.6, and r²SCAN+rVV10 then chose among several forms. Its top sheet keeps the crystal's tilts. In r²SCAN+rVV10 another pattern of tilts is lower, by 9 meV for each NH₂. All that, and any count in its name, describes the surface as it was first made. A further search with nothing added, on learned potentials and then in DFT, found a rearranged form, which is the start here. Its energy against the first, in eV a cell, is -0.12 in r²SCAN+rVV10, +0.04 in RPBE and -0.10 in rev-vdW-DF2. Back bonds broken: none. New ones: none. A real surface needn't have this form.", "search": "Basin hopping with short anneals, on the learned potentials PET-MAD-XS and PET-MAD-S (1.6), which have no spin, tried 12,770 structures, with the added atoms on the surface, in its bonds and beneath it. The lowest from a search that began on the surface as it was first made was a start and a candidate too. The lowest structures at a neighbouring coverage (after a further search) and with other added elements were also tried here, first on a learned potential. The structure shown was missed by this coverage's own search, and found by a further search from a neighbouring coverage's lowest. The surface's own atoms could move, but none was added or lost. A structure didn't count if a molecule had come off (but for a hydride that hydrogen bonds hold), if two like added atoms had bonded, if one lay among the held atoms, or if it stood over 6 Å above the starting top. DFT calculated 22 of them and relaxed 13, with PET-MAD-S choosing the optimiser's steps. The lowest in this cell needn't be the real surface's form, nor one that it can reach.", "known_errors": "This surface's values haven't been checked against measurements. On elemental metals, r²SCAN+rVV10 overbound 14 measured adatoms by a mean 12% of their bonds (0.41 eV), and RPBE erred by 5%. Against nine measured enthalpies of reactions among main-group gases, the bare electronic energies were off by a mean 2% (0.16 eV) in r²SCAN+rVV10, 8% in RPBE, 5% in rev-vdW-DF2 and 2% in HSE06. Against four of tungsten's fluorides, which also lack spin–orbit coupling, r²SCAN+rVV10 overbound by a mean 7% (0.9 eV). Removal energies haven't been checked against measurements, and aren't etch rates. They can jump by several eV between coverages, with how well the hole heals. Of about 1,600 whose remaining atoms another calculation also reached, a fifth were over 10% lower with the rest in its lowest known form. RPBE's removal energies can be far below the others'. In one test each on Si, TiN and HfO₂, relaxing the slabs in RPBE at its own volume raised them by 1, 5 and 19% (up to 0.65 eV), which closed under a fifth of that difference. A second search, twice as hard and from another seed, ended over 0.05 eV a cell above or below the first in 3 of 78 plain overlayers, and in 33 of 76 rebuilt layers. Those 33 differed by a median 3% of the mean reaction energy (0.04 eV), and four by over 10%. On the same structures and one k-point, VASP differed from our DFT code by a mean 0.7% in both 173 reaction energies (0.01 eV) and 100 removal energies (0.03 eV).", "lowest_structure_in_r²SCAN+rVV10": "The added atoms lie on the surface, and break none of its back bonds. Still whole: 0 of the 6 HF. Formed, and still on the surface: 4 NH₃ and 1 NH₄⁺.", "reaction_energies_eV (negative is downhill)": [{"reaction": "HF(g) → HF(surface, split or whole)", "mean_from_the_starting_surface": {"r²SCAN+rVV10": -1.27, "RPBE": -0.92, "rev-vdW-DF2": -1.14, "HSE06": -1.07}, "methods_on_its_sign": "they agree", "mean_from_4_to_6_in_the_cell": {"r²SCAN+rVV10": -1.23, "RPBE": -0.69, "rev-vdW-DF2": -1.06, "HSE06": -0.93}}], "taking_off_an_atom": {"about": "The energy to take one atom of the surface into the gas, alone or with ligands from within 5 Å. PET-MAD-S ranked up to 12 unlike atoms that have enough within that reach, mostly with only their own and the nearest others, and DFT relaxed what the easiest of those left behind. That had no further search, so each value is an upper bound on its reaction's energy in this cell. A lone atom was taken from a modified site. Bonds and moves are net changes, since a like atom can drop into the hole. Only these products were tried.", "from_this_surface": [{"leaves_as": "SiF₄(g)", "its_unpaired_electrons_in_r²SCAN+rVV10": 0, "energy_eV": {"r²SCAN+rVV10": 9.02, "RPBE": 7.68, "rev-vdW-DF2": 8.38, "HSE06": 8.57}, "methods_on_the_sign": "they agree", "bonds_cut": {"Si–O": 3, "Si–F": 3}, "net_bonds_gained_by_the_rest": {"Si–O": 2, "Si–N": 1}, "its_ligands": "It had 1 of its 4 ligands, and took 3 from other atoms.", "atoms_tried": 1, "largest_move_of_the_rest_Å": 7.52}, {"leaves_as": "H₂O(g)", "its_unpaired_electrons_in_r²SCAN+rVV10": 0, "energy_eV": {"r²SCAN+rVV10": 2.35, "RPBE": 1.69, "rev-vdW-DF2": 2.14, "HSE06": 2.02}, "methods_on_the_sign": "they agree", "bonds_cut": {"Si–O": 2, "N–H": 2}, "net_bonds_gained_by_the_rest": {"Si–N": 2}, "its_ligands": "It had none of its 2 ligands, and took 2 from other atoms.", "atoms_tried": 12, "largest_move_of_the_rest_Å": 6.1, "with_the_rest_in_its_lowest_known_form": {"about": "Another calculation reached a lower structure of the remaining atoms, by taking H₂O off the surface with added HF (6 in the cell), in another structure of that surface. Getting there from this one may take several hops, which weren't calculated.", "energy_eV": {"r²SCAN+rVV10": 1.81, "RPBE": 1.15, "rev-vdW-DF2": 1.57, "HSE06": 1.44}}}]}, "the_modified_layer": {"about": "All in r²SCAN+rVV10, as means over each group. For the surface's own atoms, two numbers are the values before and after the modification. Bonds are judged by distance. A back bond joins two of the starting surface's atoms, other than H and terminal groups, and counts as broken once it's 25% longer or another atom has gone into it. ICOHP (more negative for a stronger covalent bond, and not a bond energy) and the bond order ICOBI come from our DFT code's own, still provisional projection, and compare only between bonds of the same elements. Bader's charges are left out where their basins are in doubt. Löwdin's depend on the projection, and show only trends.", "added_atoms": [{"atoms": "6 F, bonded to 1 Si", "height_over_those_Å": 1.36, "Bader_charge_e": -0.87, "Löwdin_charge_e": -0.5, "F–Si": {"length_Å": 1.615, "range_Å": [1.58, 1.7], "ICOHP_eV": -8.46, "ICOBI": 0.62}}, {"atoms": "6 H, bonded to 1 N", "height_over_those_Å": 0.09, "Bader_charge_e": 0.42, "Löwdin_charge_e": 0.32, "H–N": {"length_Å": 1.034, "range_Å": [1.01, 1.07], "ICOHP_eV": -8.69, "ICOBI": 0.82}}], "lowest_and_highest_added_atom_over_the_starting_top_Å": [-1.35, 2.45], "mean_distance_to_the_nearest_like_added_atom_Å": {"F": 3.32, "H": 2.68}, "the_surface's_atoms": [{"atoms": "2 N, bonded to 1 H of the added atoms", "rise_Å": 1.0, "Bader_charge_e": [-1.61, -1.12], "change_of_Löwdin_charge_e": 0.13}, {"atoms": "2 lifted N, bonded to 1 H of the added atoms", "rise_Å": 1.98, "Bader_charge_e": [-1.6, -1.13], "change_of_Löwdin_charge_e": 0.12}, {"atoms": "1 lifted N, bonded to 2 H of the added atoms", "rise_Å": 1.52, "Bader_charge_e": [-1.61, -1.15], "change_of_Löwdin_charge_e": 0.34}, {"atoms": "4 Si, bonded to 1 F of the added atoms", "rise_Å": -0.04, "Bader_charge_e": [3.33, 3.37], "change_of_Löwdin_charge_e": 0.13, "back_bonds_an_atom": {"before": 3.0, "kept": 3.0}, "kept_back_bonds": {"to": "O", "length_Å": [1.623, 1.607], "ICOHP_eV": [-8.88, -9.21], "ICOBI": [0.745, 0.777]}}, {"atoms": "1 Si, bonded to 2 F of the added atoms", "rise_Å": 0.26, "Bader_charge_e": [3.33, 3.39], "change_of_Löwdin_charge_e": 0.09, "back_bonds_an_atom": {"before": 3.0, "kept": 3.0}, "kept_back_bonds": {"to": "O", "length_Å": [1.623, 1.682], "ICOHP_eV": [-8.86, -8.07], "ICOBI": [0.744, 0.652]}}], "broken_back_bonds_in_the_cell": 0, "held_by_hydrogen_bonds_alone": {"NH₃": 4, "NH₄⁺": 1}}, "levels_eV": {"about": "The edges are the highest filled and lowest empty levels on the mesh, from the vacuum over the top face. The whole slab's are often states of its untreated back, so the upper half's take only levels with a third or more of their weight above about the starting slab's middle, and can jump by 1 eV or more as a level crosses that share. They are a thin slab's, which may be surface states, and aren't the bulk's ionisation energy or electron affinity.", "edges": {"r²SCAN+rVV10": {"before": {"whole_slab": [-5.96, -0.47], "upper_half": [-5.96, -0.47]}, "after": {"whole_slab": [-5.91, -0.64], "upper_half": [-5.91, -0.64]}}, "HSE06": {"before": {"whole_slab": [-6.72, -0.58], "upper_half": [-6.72, -0.58]}, "after": {"whole_slab": [-6.67, -0.67], "upper_half": [-6.67, -0.67]}}}, "rise_of_the_vacuum_level_over_the_held_atoms'_potential": {"r²SCAN+rVV10": 0.47, "RPBE": 0.43, "rev-vdW-DF2": 0.45, "HSE06": 0.49}}, "other_structures": {"others_that_r²SCAN+rVV10_relaxed_to_within_0.01_to_0.2_eV_a_cell": 2, "some_with_other_sites_or_bonds (which needn't be the next lowest)": [{"r²SCAN+rVV10_energy_above_this_one_eV_a_cell": 0.8, "added_atoms": "6 F bonded to 1 Si; 6 H bonded to 1 N. Broken bonds of the surface's own: 1. New ones: 1."}]}, "structure": {"about": "Relaxed in r²SCAN+rVV10, in Cartesian Å, and without its 56 deepest atoms.", "cell": [[12.857, 0.0, 0.0], [-2.052, 12.692, 0.0], [0.0, 0.0, 29.0]], "added": ["H 7.72 8.00 13.59", "H -1.86 11.58 12.45", "H 9.57 6.97 12.25", "H 11.09 7.30 11.44", "H 5.39 6.21 11.14", "F 8.64 9.81 10.56", "F 3.33 2.17 10.24", "F -0.44 5.33 10.20", "F 4.98 11.63 10.20", "H -0.91 8.62 9.90", "F 8.58 7.65 9.87", "F 12.56 1.52 9.79"], "others": ["N 8.04 7.69 12.68", "H 5.41 5.30 12.49", "H 10.92 5.92 12.41", "H 7.36 7.02 12.32", "H 8.06 8.49 12.05", "N 10.42 6.53 11.78", "N 5.90 5.48 11.62", "N -1.64 11.48 11.46", "H -0.83 9.46 11.27", "H -1.59 12.42 11.09", "H 5.77 4.64 11.06", "H 10.40 11.05 11.03", "H 10.08 5.97 10.98", "H 0.29 8.31 10.94", "N -0.70 8.52 10.89", "H 8.67 3.93 10.66", "H 0.40 11.26 10.48", "H 2.01 11.73 10.33", "H 8.10 5.42 10.28", "H 5.97 8.36 10.23", "H 4.36 8.69 10.13", "N 8.77 4.71 10.02", "N 1.26 11.18 9.94", "N 5.07 8.01 9.91", "Si 8.84 9.07 9.05", "O 10.25 9.93 8.87", "O 4.81 3.69 8.84", "O 8.51 0.54 8.83", "O 1.05 6.86 8.82", "Si 3.52 2.74 8.78", "Si 5.20 12.23 8.75", "Si -0.25 5.92 8.74", "O 7.50 9.82 8.45", "O 5.91 0.38 8.40", "O 2.20 3.57 8.40", "O 11.30 6.77 8.39", "Si 1.29 10.55 8.38", "Si 8.73 4.23 8.37", "Si 5.03 7.38 8.32", "Si 12.48 0.97 8.30", "O 2.19 9.19 8.28", "O 5.92 6.03 8.26", "O -1.58 12.30 8.26", "O 9.63 2.89 8.24", "O 3.51 6.97 7.94", "O 10.96 0.67 7.92", "O -0.20 10.12 7.91", "O 7.24 3.81 7.85", "Si -1.70 10.73 7.83", "Si 2.05 7.65 7.82", "Si 9.49 1.33 7.82", "Si 5.78 4.48 7.80", "O 3.68 1.52 7.75", "O -0.07 4.69 7.72", "O 5.36 11.04 7.70", "O 9.14 8.11 7.64", "O 9.27 5.42 7.42", "O 0.26 2.09 7.34", "Si 10.05 6.85 7.33", "Si 0.98 3.53 7.32", "Si 4.71 0.34 7.32", "O 1.94 11.59 7.31", "Si 6.39 9.84 7.30", "O 5.59 8.43 7.21"]}, "run_times": ["r²SCAN+rVV10 relaxation of the starting surface in our DFT code, with other functionals' single points, 2 runs (120 atoms): 847 to 1,599 s each on 16 vCPUs (AMD EPYC 9755, Intel Xeon).", "r²SCAN+rVV10 relaxations of a gas in our DFT code, with other functionals' single points, 3 runs (2 to 5 atoms): 69 to 1,851 s each on 8 vCPUs (AMD EPYC).", "relaxations with the treatment undone, on the learned potential PET-MAD-S (1.6): 53 s on 16 vCPUs (AMD EPYC 9755).", "HSE06 single points in our DFT code, from r²SCAN+rVV10's states, 2 runs (120 to 132 atoms): 45 to 87 s each on one H100.", "basin hopping on the learned potentials PET-MAD-XS and PET-MAD-S (1.6), 5 runs (132 atoms): 2,719 to 4,888 s each on 16 vCPUs (AMD EPYC, Intel Xeon).", "r²SCAN+rVV10 relaxations of a coverage's candidates in our DFT code, with other functionals' single points, 2 runs (132 atoms): 1,514 to 4,313 s each on 16 vCPUs (AMD EPYC 9755, Intel Xeon).", "relaxations with a learned potential, and not DFT, 3 runs (132 atoms): 2 to 6 s each on one shared H100.", "r²SCAN+rVV10 relaxations of the surfaces that products leave behind, in our DFT code, with other functionals' single points (127 atoms): 3,164 s on 16 vCPUs (AMD EPYC 9755)."]}